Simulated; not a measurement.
{"formula": "Sc4InSnN2", "space_group": "P-6m2", "property": "relaxed structure and formation energy", "method": {"name": "r²SCAN", "program": "dft", "known_error": "On compounds other than oxides and halides in our tests, it missed measured formation enthalpies by 0.06 eV per atom and volumes by 1.6% on average. Its competing phases and elements may have used any of our builds. Put on one zero, their energies agreed within 0.13 meV per atom in nine of ten, but about one magnetic run in fifty ended in another state."}, "notes": ["A learned potential took the relaxation's first steps, and DFT finished it. No distortion of lower symmetry was looked for, except any that an order of spins or orbitals brings, so the crystal may be unstable against one.", "The values with spin–orbit coupling rest on a further run, with no atom moved. All the others leave it out.", "The hull is built from a list of measured and predicted phases of these elements, in the same method. Most of those were relaxed by a learned potential and then loosely by DFT, which in a few left the potential's cell as it was.", "In our tests the cohesive energies of 22 transition metals missed by 0.4 eV per atom on average, and a compound carries its elements' errors in proportion.", "The states at the Fermi level are averaged over about 0.1 eV.", "A label such as Sc1 counts that element's sites, in the structure's order.", "Our list of phases has no other structure of this formula, so none was compared."], "values": {"formation_energy_eV_per_atom": -1.371, "energy_above_hull_meV_per_atom": 40, "cohesive_energy_eV_per_atom": 5.29, "band_gap_eV": 0.0, "states_at_fermi_level_per_eV_per_atom": 0.45, "unenhanced_sommerfeld_coefficient_mJ_per_K2_per_mol_of_atoms": 1.05, "density_g_per_cm3": 5.38, "volume_Å3_per_atom": 17.03, "magnetic_order": "none", "formation_energy_with_spin_orbit_eV_per_atom": -1.372, "band_gap_with_spin_orbit_eV": 0.0, "states_at_fermi_level_with_spin_orbit_per_eV_per_atom": 0.45, "dimensions_of_bonding": 3, "is_polar": false, "nearest_neighbours_Å": {"Sc–N": 2.23, "Sc–Sn": 3.08, "Sc–In": 3.13}, "neighbours": {"Sc1": "3 N at 2.23 Å, 9 Sc (3 at 3.04 and 6 at 3.28 Å) and 3 Sn at 3.08 Å", "Sc2": "3 N at 2.24 Å, 9 Sc (3 at 3.04 and 6 at 3.28 Å) and 3 In at 3.13 Å", "In": "6 Sc at 3.13 Å and 6 In at 3.28 Å [anticuboctahedron]", "Sn": "6 Sc at 3.08 Å and 6 Sn at 3.28 Å [anticuboctahedron]", "N": "6 Sc (3 at 2.23 and 3 at 2.24 Å) [NSc₆ octahedron, angles 86 to 95°]"}, "lowest_mixture_of_other_formulas": [{"formula": "ScN", "space_group": "Fm-3m", "share_of_atoms": 0.5, "formation_energy_eV_per_atom": -2.18, "structure_is_from": "the Materials Project"}, {"formula": "Sc5Sn3", "space_group": "P6_3/mcm", "share_of_atoms": 0.214, "formation_energy_eV_per_atom": -0.753, "structure_is_from": "the Materials Project"}, {"formula": "ScIn2", "space_group": "Cmmm", "share_of_atoms": 0.188, "formation_energy_eV_per_atom": -0.467, "structure_is_from": "the Materials Project"}, {"formula": "Sc6Sn5", "space_group": "Ibam", "share_of_atoms": 0.098, "formation_energy_eV_per_atom": -0.729, "structure_is_from": "the Materials Project"}], "energy_above_that_mixture_meV_per_atom": 40}, "structure": {"cell": {"a": 3.281, "c": 14.617}, "sites": [["Sc", "2g", 0, 0, 0.3338], ["Sc", "2h", "1/3", "2/3", 0.1708], ["In", "1a", 0, 0, 0], ["Sn", "1d", "1/3", "2/3", 0.5], ["N", "2i", "2/3", "1/3", 0.2531]], "relaxed_in": "r²SCAN", "before_relaxation": {"source": "a calculated one from the Open Quantum Materials Database", "space_group": "P-6m2", "cell": {"a": 3.281, "c": 14.638}, "sites": [["Sc", "2g", 0, 0, 0.3336], ["Sc", "2h", "1/3", "2/3", 0.1706], ["In", "1a", 0, 0, 0], ["Sn", "1d", "1/3", "2/3", 0.5], ["N", "2i", "2/3", "1/3", 0.2525]]}}, "notes_on_the_results": {"notes": ["Through its 3 N, each Sc shares edges with 3 Sc, and corners with 9 Sc (Sc–N–Sc 94 to 179°). That count leaves out In and Sn.", "The formation energy is relative to hcp Sc (ferromagnetic in r²SCAN, unlike the real metal; the moments lower that metal by about 40 meV per Sc atom), tetragonal In, grey Sn and N₂ molecules.", "No lower state came from starting with parallel spins."]}, "run_times": {"relaxation_and_ground_state": ["The learned potential PET-MAD, first guess at the structure, which DFT may not use (8 atoms): 13 s on 4 vCPUs (AMD EPYC).", "r²SCAN single point, 5 runs (8 atoms): from 9 s (363 k-points, light settings) to 17 s (900 k-points) on 4 vCPUs (AMD EPYC), summing to 74 s.", "r²SCAN relaxation (8 atoms, 432 k-points, 5 steps): 20 s on 4 vCPUs (AMD EPYC).", "r²SCAN single point with band energies (8 atoms, 432 k-points, bands at 150 k-points): 18 s on 4 vCPUs (AMD EPYC).", "r²SCAN single point with density of states (8 atoms, 162 k-points, 1,296-point k-mesh for the density of states): 14 s on 4 vCPUs (AMD EPYC).", "r²SCAN+SOC single point with density of states (8 atoms, 162 k-points, 1,296-point k-mesh for the density of states): 13 s on 16 vCPUs (AMD EPYC).", "Together these used 13 vCPU-minutes."]}}